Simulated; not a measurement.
{"formula": "NbCu2", "space_group": "P6/mmm", "property": "optical response and colour of a metal", "method": {"name": "r²SCAN", "program": "dft", "known_error": "In our tests on 21 metals, its reflectance near 633 nm missed the measured one by 4 percentage points in the median, but by 19 to 28 in copper, TiN and AuAl₂, and in an earlier test by 38 in VN."}, "notes": ["The spectrum is that of independent particles, without local fields or spin–orbit coupling. The free electrons' damping isn't calculated, but taken as 0.1 eV. The transitions between bands are smeared by 0.1 eV, and their lifetimes, which would smooth peaks and dips, are left out.", "A reflectance is a flat surface's at normal incidence, and the colour is that of its mirror reflection in daylight. They and ε are means over polarisations. The film is free-standing and has that mean ε, and the sunlight is AM1.5G. The sphere is far smaller than the wavelength, and a value for a range is a mean over photon energy. The dip is the lowest clear local minimum from 390 to 750 nm, and its place is only rough.", "r²SCAN puts the filled d bands of Cu too high, so any transitions from them begin too low, in a true metal by some tenths of an eV.", "The lowest plasmon is taken as the first energy at which ε₁ rises through zero with an ε₂ under 2, or under 5 if that zero is sharp. The strongest peak of energy loss can lie far higher. Over 8 eV ε₁ often grazes zero, so the plasmon can be many eV wide, and another zero could have counted. Its energy hasn't been tested against measurement."], "structure": {"cell": {"a": 4.261, "c": 2.576}, "sites": [["Nb", "1a", 0, 0, 0], ["Cu", "2d", "1/3", "2/3", 0.5]], "relaxed_in": "r²SCAN", "starting_structure": "a calculated one, made by putting other elements into a structure from the Materials Project or the Crystallography Open Database and relaxing it with the learned potential PET-OMat"}, "values": {"unscreened_plasma_energy_of_free_electrons_eV": 4.83, "least_unscreened_plasma_energy_over_polarisations_eV": 2.56, "polarisation_of_plasmon_and_onset": "along c", "lowest_plasmon_eV": 15.64, "interband_onset_eV": null, "reflectance_percent": {"450 nm": 64, "550 nm": 65, "633 nm": 66, "650 nm": 66}, "permittivity_at_633_nm": {"ε1": -3.7, "ε2": 41}, "dip_in_reflectance": {"wavelength_nm": 400, "reflectance_percent": 51}, "interband_ε2": {"0.5 eV": 12, "0.75 eV": 19, "1 eV": 28, "1.25 eV": 37, "1.5 eV": 45, "2 eV": 39, "3 eV": 12, "5 eV": 7.9}, "plasmonic_quality_−ε1/ε2_at_633_nm": 0.09, "colour_CIELAB": {"L*": 85, "a*": -2, "b*": 2, "C*": 3}, "sunlight_absorbed_by_an_opaque_piece_percent": 37, "daylight_through_a_10_nm_film_percent": 10, "width_of_hyperbolic_range_eV": 0.41, "absorption_of_a_small_sphere_in_water_um2_per_um3": {"400 to 700 nm": 12, "700 to 1350 nm": 2.8}, "mean_interband_ε2_from_800_to_2500_nm": 29}, "ground_state": {"method": "r²SCAN", "program": "dft", "energy_above_hull_meV_per_atom": 0, "magnetic_order": "none"}, "notes_on_the_results": {"notes": ["The free electrons' plasma energy is 4.83 eV (2.6 across c and 7.5 along c). The plasmon is given for light polarised along c, where the crystal conducts best. That polarisation's ε₁ first rises through zero at 1.14 eV, but with an ε₂ of 26 that is too damped to count as a plasmon. The lowest zero that is sharp, or has little loss, is the plasmon at 15.64 eV.", "Up to 8 eV, the mean ε₂ of the transitions between bands has local peaks of 47 at 1.6 eV and 15 at 3.4 eV. For light polarised along c, the ε₂ of the transitions between bands is already over 1 at 0.3 eV, the lowest energy that is looked at, so no onset is given. A clear window, in which it stays under 1 just above the plasmon, is looked for only where the plasmon lies under 5 eV.", "At 633 nm, by axis, ε is −6.9 + 32i across c and 2.8 + 59i along c. Depending on the polarisation, it reflects 65% across c and 69% along c, a contrast of 4 points.", "Between 0.5 and 5 eV, a small sphere of it in water absorbs with its most prominent peak at 2.95 eV, where its cross-section for each volume is 24 μm² per μm³ and ε is −1.3 + 9.9i for the polarisation that absorbs most. By 5 eV that cross-section has risen further, to 60. The sphere's plasmon needs ε₁ near −3.5 and a small ε₂.", "From 0.48 eV to 0.89 eV the crystal is hyperbolic: ε₁ is negative for one polarisation and positive for another, and in both larger in size than ε₂. The loss matters least at 0.72 eV, where ε is 35 + 21i across c and −61 + 30i along c. Its lower end is set by the positive ε₁, and just beyond it ε is 19 + 20i across c. Its upper end is set by the negative ε₁, and just beyond it ε is −25 + 26i along c."]}, "run_times": {"this_property": ["r²SCAN single point with independent-particle optics (3 atoms, 1,700 k-points, 19 empty bands): 12 min on 4 vCPUs (AMD EPYC)."]}}